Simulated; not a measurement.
{"formula": "Ag2MnGeSe4", "space_group": "Pmn2_1", "property": "spontaneous polarisation and its reversal", "method": {"name": "r²SCAN+rVV10, with a search for a non-polar structure from which the Berry phase could be followed, at 0 K", "program": "The DFT code, with our own scripts for that search", "known_error": "The error of these figures isn't known, since our tests against measurement counted no such run."}, "notes": ["Of six far references that were found, DFT was given only the two that a learned potential, PET-OMat, chose after relaxing each itself. No value here is the potential's.", "References were sought only in the cell of the crystal's magnetic order. An antipolar order that needs a larger cell wasn't tried, and could lie far lower, even below the crystal.", "The remaining notes are on the crystal's structure and ground state.", "Without a U, the gap in r²SCAN+rVV10 of a compound with moments on an open d shell can be several times too narrow.", "r²SCAN+rVV10 can choose the wrong magnetic order, or give one to a crystal that really has none."], "caution": "Some of these results are doubtful; see the notes after them.", "structure": {"cell": {"a": 7.997, "b": 7.3, "c": 6.848}, "sites": [["Ag", "4b", 0.2604, 0.1837, 0], ["Mn", "2a", 0, 0.6494, 0.0327], ["Ge", "2a", 0, 0.3285, 0.5226], ["Se", "2a", 0, 0.3347, 0.1767], ["Se", "2a", 0, 0.6238, 0.6628], ["Se", "4b", 0.2417, 0.1625, 0.6229]], "relaxed_in": "r²SCAN+rVV10", "starting_structure": "a calculated one from the Materials Project"}, "values": {"spontaneous_polarisation_μC_per_cm2": null, "switching_barrier_upper_bound_meV_per_atom": null, "polar_well_depth_upper_bound_meV_per_atom": null, "ideal_switching_field_upper_bound_MV_per_cm": null}, "ground_state": {"method": "r²SCAN+rVV10", "program": "dft", "energy_above_hull_meV_per_atom": 21, "magnetic_order": "antiferromagnetic"}, "notes_on_the_results": {"notes": ["No polarisation or barrier is given. The reference is a non-polar structure halfway to the reversed crystal, but it came out with no gap, or one under 0.15 eV, which in a magnet may be a failing of the calculation. Each atom is taken straight to a nearby place of its kind in the reversed copy, so routes on which a group turns far, and most on which layers slide, aren't tried.", "Relaxed with its symmetry held, the reference has space group Pmmn, and came out 137 meV per atom above the crystal.", "With its own axes and origin (choice 2), it has a = 5.396 Å, b = 7.728 Å and c = 8.697 Å, with Ag at 4e (0.25, 0.5557, 0.1472), Mn at 2a (0.25, 0.25, 0.5991), Ge at 2b (0.25, 0.75, 0.7038), Se at 2a (0.25, 0.25, 0.3054), Se at 2b (0.25, 0.75, 0.4305) and Se at 4e (0.25, 0.03, 0.8336).", "This reference did relax, but we give no depth for the polar well where a calculation on its route failed or is in doubt.", "The search went on to far references, which take a large shear, or a shift of over 1.2 Å for some atom or 0.56 Å as a root mean square. Their paths' values are printed only for comparison, since a real crystal may well not switch by so long a route.", "A far one, in space group P2/c, lies 142 meV per atom above the crystal. Its unrelaxed path's barrier is 373 meV per atom, and it carries 28.7 μC/cm².", "A far one, in space group P2/c, lies 143 meV per atom above the crystal. It gives no polarisation, since it came out with no gap, or one under 0.15 eV, which in a magnet may be a failing of the calculation."]}, "run_times": {"this_property": ["r²SCAN+rVV10 relaxation, 6 runs (32 atoms, spin-polarised): from 45 s (32 k-points, 2 steps) to 3.1 min (32 k-points, 16 steps) on 16 vCPUs (AMD EPYC), summing to 12 min.", "r²SCAN+rVV10 single point, 3 runs (32 atoms, spin-polarised): from 27 s (54 k-points) to 71 s (120 k-points) on 16 vCPUs (AMD EPYC), summing to 2.6 min.", "The learned potential PET-OMat, screening of polarisation-switching paths (32 atoms, 6 paths): 33 s on 4 vCPUs (Intel Xeon).", "r²SCAN+rVV10 single point with band energies, 3 runs (32 atoms, 54 k-points, spin-polarised): from 66 s (bands at 25 k-points) to 2.3 min (bands at 85 k-points) on 16 vCPUs (AMD EPYC), summing to 5.2 min.", "r²SCAN+rVV10 single point with Berry-phase polarisation, 11 runs (32 atoms, 36 k-points, spin-polarised): 29 to 58 s each on 16 vCPUs, summing to 8.0 min.", "Together these used 7.4 vCPU-hours."]}}